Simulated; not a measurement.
{"material": "amorphous Ga₀.₈Hf₀.₂O₁.₆ on Ge", "family": "amorphous insulators on silicon, germanium and other cubic channels", "design": {"channel": "Ge", "host": "Ga", "guest": "Hf", "share": 0.2, "nitrogen": 0}, "what": "one periodic stack of amorphous Ga₀.₈Hf₀.₂O₁.₆ and Ge(001), with two interfaces", "formula": "Ga44Hf11Ge88O104", "method": "A stack is periodic, with two abrupt interfaces on Ge(001), and has no native oxide, interlayer, hydrogen or fixed charge. The insulator has just enough extra anions to take the electrons of the faces' cut bonds. The insulator was melted and quenched between the faces by the learned potential PET-MAD, with every mass set to 25 u, under restraints that keep the channel whole, its back bonds free of anions, the anions apart and the film unpolarised. Then r²SCAN relaxed it for up to about eight steps at one k-point, with the channel's inner planes held, and lined up the two sides by the potentials at their atoms. The insulator's edges are medians over 6 cells of the glass alone, which PET-MAD quenched and r²SCAN relaxed. They are from PBE0 with 1/ε∞ of exact exchange, in one snapshot of PET-MAD's zero-point and 300 K vibrations. The channel's edges are HSE06's at r²SCAN's lattice, with the valence edge raised as spin–orbit coupling raises r²SCAN's. The code is our DFT code, but for the channel's lattice and spin–orbit shift and the glass's ε∞, which are VASP's.", "check_against_measurements": {"summary": "This method failed its check, against internal photoemission from one group on 12 channels and photoemission from seven groups on silicon. Between channels, a change in the insulator's conduction edge over the channel's valence edge was 0.68 eV off (root mean square), where 0.5 was allowed and predicting no change gives 0.70. A change of insulator was 0.69 eV off for electrons, against 0.64, and 0.87 for holes, against 0.92. Without silica, both were about twice as far off as predicting no change. Against internal photoemission, the conduction edges of insulators other than silica lay 0.5 eV too low on silicon, on average, and 0.5 eV too high on germanium. Barriers for holes were 0.7 eV too high on average, and Al₂O₃'s and HfO₂'s on silicon 0.9 to 2.3 eV too high. Nine of the alloy channels weren't compared, SiGe among them. The channel's gap, which the barrier for electrons subtracts, is unchecked, as are the density, the permittivity and the bonds.", "properties": {}}, "caveats": ["The potential feels no long-range field, and it sets where the ions near the interface end up, and so the interface's dipole. Melting eight pairs again in r²SCAN moved their mean barriers by up to 0.7 eV, and the standard errors leave that out.", "A stack has a gap if r²SCAN gives it over 0.3 eV at its one k-point. The others are averaged in, and the mean is unsound if they are the majority.", "By our own rule, a cell is partly crystallised if its cations' strongest Bragg peak is over half a perfect crystal's. Glassy ones have 0.15 to 0.4 of it, and some lie between.", "The hybrid's gaps of these glasses can miss those of real films by about 2 eV either way. Silica's is 9.9 eV against a measured 8.9 (Afanas'ev and Stesmans, 2000)."], "this_stack": {"electron_barrier_ev": 0.071, "hole_barrier_ev": 4.386, "r2scan_gap_at_one_k_point_ev": 0.295}, "mean_of_all_stacks": {"electron_barrier_ev": 0.815, "hole_barrier_ev": 3.643, "percent_with_a_gap": 90.0}, "partly_crystallised": false, "strongest_bragg_peak_of_the_cations": 0.2, "mean_atom_of_the_channel_faces": {"bonds_to_insulator_anions": 2.062, "bonds_to_insulator_cations": 0.0, "bonds_along_the_face": 0.0, "share_with_under_four_bonds": 0.0}, "largest_force_left_ev_angstrom": 0.307, "quench_ps": 14.7, "structure_from_learned_potential": {"lattice_angstrom": [[11.361, 0.0, 0.0], [0.0, 11.361, 0.0], [0.0, 0.0, 32.122]], "sites_fractional": [["Ge", 0.9901, 0.9788, 0.4392], ["Ge", 0.2829, 0.2646, 0.447], ["Ge", 0.0303, 0.5281, 0.4519], ["Ge", 0.2516, 0.726, 0.4399], ["Ge", 0.5288, 0.0237, 0.4407], ["Ge", 0.7343, 0.2258, 0.4407], ["Ge", 0.4874, 0.479, 0.4397], ["Ge", 0.7881, 0.766, 0.4487], ["Ge", 0.1277, 0.3711, 0.4055], ["Ge", 0.3847, 0.1303, 0.3977], ["Ge", 0.1374, 0.8739, 0.3983], ["Ge", 0.3856, 0.619, 0.395], ["Ge", 0.6287, 0.3694, 0.3974], ["Ge", 0.8745, 0.1171, 0.397], ["Ge", 0.6389, 0.8723, 0.402], ["Ge", 0.8825, 0.622, 0.4019], ["Ge", 0.0017, 0.2515, 0.3572], ["Ge", 0.2551, 0.0048, 0.3551], ["Ge", 0.004, 0.7498, 0.3553], ["Ge", 0.247, 0.4963, 0.3553], ["Ge", 0.5026, 0.253, 0.3525], ["Ge", 0.7497, 0.997, 0.3533], ["Ge", 0.5075, 0.7541, 0.3556], ["Ge", 0.7528, 0.502, 0.3563], ["Ge", 0.125, 0.125, 0.3095], ["Ge", 0.375, 0.375, 0.3095], ["Ge", 0.125, 0.625, 0.3095], ["Ge", 0.375, 0.875, 0.3095], ["Ge", 0.625, 0.125, 0.3095], ["Ge", 0.875, 0.375, 0.3095], ["Ge", 0.625, 0.625, 0.3095], ["Ge", 0.875, 0.875, 0.3095], ["Ge", 0.0, 0.0, 0.2653], ["Ge", 0.25, 0.25, 0.2653], ["Ge", 0.0, 0.5, 0.2653], ["Ge", 0.25, 0.75, 0.2653], ["Ge", 0.5, 0.0, 0.2653], ["Ge", 0.75, 0.25, 0.2653], ["Ge", 0.5, 0.5, 0.2653], ["Ge", 0.75, 0.75, 0.2653], ["Ge", 0.125, 0.375, 0.221], ["Ge", 0.375, 0.125, 0.221], ["Ge", 0.125, 0.875, 0.221], ["Ge", 0.375, 0.625, 0.221], ["Ge", 0.625, 0.375, 0.221], ["Ge", 0.875, 0.125, 0.221], ["Ge", 0.625, 0.875, 0.221], ["Ge", 0.875, 0.625, 0.221], ["Ge", 0.0, 0.25, 0.1768], ["Ge", 0.25, 0.0, 0.1768], ["Ge", 0.0, 0.75, 0.1768], ["Ge", 0.25, 0.5, 0.1768], ["Ge", 0.5, 0.25, 0.1768], ["Ge", 0.75, 0.0, 0.1768], ["Ge", 0.5, 0.75, 0.1768], ["Ge", 0.75, 0.5, 0.1768], ["Ge", 0.125, 0.125, 0.1326], ["Ge", 0.375, 0.375, 0.1326], ["Ge", 0.125, 0.625, 0.1326], ["Ge", 0.375, 0.875, 0.1326], ["Ge", 0.625, 0.125, 0.1326], ["Ge", 0.875, 0.375, 0.1326], ["Ge", 0.625, 0.625, 0.1326], ["Ge", 0.875, 0.875, 0.1326], ["Ge", 0.0001, 0.0035, 0.0834], ["Ge", 0.249, 0.2496, 0.0868], ["Ge", 0.9988, 0.4978, 0.0891], ["Ge", 0.2454, 0.762, 0.0903], ["Ge", 0.5056, 0.9964, 0.0876], ["Ge", 0.7523, 0.2496, 0.0856], ["Ge", 0.5047, 0.498, 0.0876], ["Ge", 0.7532, 0.7475, 0.0859], ["Ge", 0.121, 0.376, 0.044], ["Ge", 0.3865, 0.1307, 0.0449], ["Ge", 0.1433, 0.8907, 0.0396], ["Ge", 0.3756, 0.6368, 0.0522], ["Ge", 0.6395, 0.3864, 0.0405], ["Ge", 0.8738, 0.1277, 0.0362], ["Ge", 0.6308, 0.8736, 0.0407], ["Ge", 0.8798, 0.6183, 0.0427], ["Ge", 0.9847, 0.2783, 0.9933], ["Ge", 0.3039, 0.999, 0.9919], ["Ge", 0.0426, 0.724, 0.007], ["Ge", 0.2456, 0.5226, 0.0101], ["Ge", 0.526, 0.2379, 0.9998], ["Ge", 0.7255, 0.0151, 0.9909], ["Ge", 0.4777, 0.7621, 0.0023], ["Ge", 0.7741, 0.4945, 0.9851], ["O", 0.0567, 0.0588, 0.4785], ["O", 0.6103, 0.0605, 0.7345], ["Hf", 0.1319, 0.4749, 0.7874], ["Ga", 0.1223, 0.2526, 0.902], ["O", 0.3523, 0.0322, 0.8597], ["O", 0.7173, 0.5598, 0.7942], ["O", 0.0687, 0.2146, 0.9533], ["O", 0.57, 0.7886, 0.8029], ["Ga", 0.0521, 0.619, 0.5561], ["O", 0.7922, 0.4443, 0.7299], ["O", 0.9564, 0.7276, 0.7336], ["O", 0.4581, 0.2583, 0.5973], ["O", 0.621, 0.344, 0.5385], ["O", 0.8443, 0.975, 0.7635], ["Ga", 0.631, 0.1369, 0.6858], ["O", 0.7599, 0.0658, 0.6613], ["Ga", 0.4898, 0.6949, 0.9034], ["Ga", 0.3841, 0.4072, 0.6029], ["O", 0.512, 0.0001, 0.7977], ["Ga", 0.8962, 0.3274, 0.8463], ["O", 0.9766, 0.7971, 0.9652], ["O", 0.9848, 0.9745, 0.694], ["Ga", 0.906, 0.1126, 0.6799], ["Ga", 0.4067, 0.1516, 0.6377], ["Ga", 0.1968, 0.9905, 0.5975], ["O", 0.8521, 0.8016, 0.657], ["O", 0.2311, 0.6068, 0.7568], ["O", 0.1843, 0.8332, 0.7204], ["Ga", 0.2385, 0.7487, 0.6266], ["O", 0.1039, 0.8611, 0.616], ["O", 0.0445, 0.5442, 0.5064], ["O", 0.8204, 0.4972, 0.5552], ["O", 0.2966, 0.3973, 0.7948], ["O", 0.0775, 0.6818, 0.8919], ["Ga", 0.2463, 0.2517, 0.7454], ["Ga", 0.7092, 0.4447, 0.6794], ["O", 0.1752, 0.1442, 0.7045], ["Ga", 0.5488, 0.74, 0.5923], ["O", 0.7178, 0.8164, 0.7256], ["O", 0.7549, 0.6936, 0.4946], ["Ga", 0.5928, 0.6356, 0.819], ["O", 0.2787, 0.2976, 0.8918], ["Ga", 0.0284, 0.5284, 0.8697], ["O", 0.748, 0.9605, 0.9403], ["O", 0.0727, 0.0419, 0.7756], ["O", 0.9029, 0.286, 0.5671], ["O", 0.4432, 0.95, 0.4774], ["O", 0.5444, 0.5511, 0.4836], ["O", 0.1041, 0.8893, 0.8388], ["Hf", 0.358, 0.4329, 0.8545], ["O", 0.5501, 0.8648, 0.8894], ["Ga", 0.9014, 0.4253, 0.599], ["O", 0.892, 0.8768, 0.4638], ["O", 0.7522, 0.3664, 0.8707], ["O", 0.8173, 0.3022, 0.4784], ["Hf", 0.4121, 0.173, 0.9026], ["O", 0.875, 0.5928, 0.8682], ["O", 0.815, 0.6021, 0.9435], ["O", 0.3238, 0.0812, 0.9453], ["O", 0.6933, 0.8236, 0.5747], ["Hf", 0.9114, 0.931, 0.8246], ["Hf", 0.4456, 0.8857, 0.8398], ["O", 0.8727, 0.9834, 0.5924], ["O", 0.6635, 0.2774, 0.7955], ["Hf", 0.1869, 0.731, 0.8439], ["Ga", 0.4473, 0.0621, 0.7486], ["Hf", 0.6904, 0.9883, 0.6018], ["O", 0.4351, 0.1809, 0.6957], ["O", 0.8906, 0.8758, 0.8818], ["Ga", 0.9418, 0.1333, 0.5838], ["Ga", 0.4519, 0.9056, 0.6624], ["O", 0.6262, 0.6074, 0.5713], ["O", 0.3502, 0.4498, 0.9799], ["O", 0.2045, 0.6659, 0.5761], ["Ga", 0.1714, 0.0848, 0.5155], ["O", 0.2385, 0.3692, 0.6221], ["Ga", 0.1077, 0.672, 0.7204], ["Ga", 0.8804, 0.8653, 0.7189], ["O", 0.4248, 0.6595, 0.7236], ["O", 0.4026, 0.5084, 0.5577], ["O", 0.8487, 0.7791, 0.8051], ["Hf", 0.8935, 0.6217, 0.7852], ["Ga", 0.7708, 0.6788, 0.5503], ["Ga", 0.4756, 0.604, 0.6725], ["O", 0.2613, 0.2053, 0.4969], ["O", 0.2529, 0.1262, 0.626], ["O", 0.0146, 0.3696, 0.8854], ["O", 0.4127, 0.6865, 0.6289], ["O", 0.4802, 0.2861, 0.9483], ["O", 0.1709, 0.6365, 0.6656], ["Ga", 0.4259, 0.9388, 0.5328], ["O", 0.4403, 0.7829, 0.5522], ["Ga", 0.1431, 0.487, 0.6432], ["Ga", 0.7371, 0.5223, 0.8966], ["O", 0.3862, 0.8705, 0.9783], ["Ga", 0.1269, 0.9915, 0.7221], ["O", 0.3541, 0.7462, 0.8709], ["O", 0.1905, 0.5245, 0.849], ["Ga", 0.9421, 0.3916, 0.7071], ["Hf", 0.9165, 0.7346, 0.9133], ["Ga", 0.5574, 0.4971, 0.5359], ["Ga", 0.7882, 0.3508, 0.5301], ["Ga", 0.9839, 0.185, 0.7723], ["O", 0.7174, 0.1476, 0.5791], ["Ga", 0.9423, 0.8415, 0.6098], ["O", 0.8783, 0.3798, 0.9723], ["O", 0.6268, 0.6322, 0.8753], ["O", 0.3044, 0.8363, 0.7987], ["O", 0.3101, 0.1219, 0.774], ["O", 0.2723, 0.98, 0.5451], ["Ga", 0.574, 0.1969, 0.5606], ["Hf", 0.6706, 0.9277, 0.7771], ["Ga", 0.7073, 0.7484, 0.6743], ["O", 0.6287, 0.3003, 0.6795], ["Ga", 0.3853, 0.5126, 0.7584], ["O", 0.1225, 0.141, 0.86], ["Ga", 0.4695, 0.3442, 0.6982], ["O", 0.5366, 0.4482, 0.7374], ["Hf", 0.2029, 0.0371, 0.8245], ["O", 0.4544, 0.5499, 0.8117], ["O", 0.8522, 0.4213, 0.6533], ["O", 0.3838, 0.3784, 0.4617], ["Ga", 0.6724, 0.4161, 0.77], ["O", 0.318, 0.3793, 0.7185], ["O", 0.5336, 0.0469, 0.6436], ["O", 0.0812, 0.3697, 0.6766], ["O", 0.4263, 0.5313, 0.9003], ["O", 0.1433, 0.6189, 0.9837], ["O", 0.0192, 0.5199, 0.7367], ["O", 0.9591, 0.4517, 0.8123], ["O", 0.4591, 0.4518, 0.6526], ["O", 0.4147, 0.9175, 0.7181], ["O", 0.1035, 0.2994, 0.7695], ["O", 0.3183, 0.8961, 0.6303], ["O", 0.7353, 0.9781, 0.8354], ["O", 0.6272, 0.1296, 0.466], ["Ga", 0.3348, 0.659, 0.5407], ["O", 0.0377, 0.5103, 0.6], ["O", 0.127, 0.6345, 0.4304], ["O", 0.9122, 0.2263, 0.7216], ["Ga", 0.483, 0.4615, 0.9484], ["O", 0.6455, 0.5971, 0.6703], ["O", 0.904, 0.1846, 0.8209], ["Ga", 0.6712, 0.9803, 0.8907], ["O", 0.2748, 0.7141, 0.4932], ["O", 0.5911, 0.1258, 0.8837], ["Ga", 0.1467, 0.2297, 0.6535], ["O", 0.5126, 0.6705, 0.9593], ["O", 0.5344, 0.0328, 0.5607], ["O", 0.6497, 0.4624, 0.946], ["O", 0.4797, 0.307, 0.86], ["Ga", 0.3316, 0.7876, 0.7437], ["O", 0.06, 0.6522, 0.8068], ["O", 0.9263, 0.7208, 0.5697], ["O", 0.0878, 0.0872, 0.5655], ["O", 0.9963, 0.1727, 0.6374], ["O", 0.5889, 0.8292, 0.6442], ["Ga", 0.6332, 0.2593, 0.8506], ["O", 0.611, 0.1183, 0.9805]]}, "structure_after_r2scan": {"lattice_angstrom": [[11.361, 0.0, 0.0], [0.0, 11.361, 0.0], [0.0, 0.0, 32.122]], "sites_fractional": [["Ge", 0.981, 0.9755, 0.438], ["Ge", 0.2809, 0.261, 0.4447], ["Ge", 0.0214, 0.5274, 0.4494], ["Ge", 0.244, 0.7261, 0.4409], ["Ge", 0.5194, 0.0158, 0.4388], ["Ge", 0.7234, 0.2168, 0.4404], ["Ge", 0.477, 0.4805, 0.4394], ["Ge", 0.7829, 0.7625, 0.4441], ["Ge", 0.123, 0.368, 0.4066], ["Ge", 0.3814, 0.1275, 0.3964], ["Ge", 0.1341, 0.8748, 0.399], ["Ge", 0.3774, 0.6202, 0.3953], ["Ge", 0.625, 0.3704, 0.3996], ["Ge", 0.8677, 0.1144, 0.3967], ["Ge", 0.6336, 0.8698, 0.4009], ["Ge", 0.8785, 0.619, 0.3996], ["Ge", 0.9984, 0.2493, 0.3567], ["Ge", 0.2521, 0.0026, 0.3539], ["Ge", 0.0034, 0.7486, 0.3548], ["Ge", 0.2429, 0.494, 0.3553], ["Ge", 0.5021, 0.2529, 0.3524], ["Ge", 0.7459, 0.994, 0.3521], ["Ge", 0.5035, 0.7509, 0.3546], ["Ge", 0.7493, 0.4985, 0.355], ["Ge", 0.125, 0.125, 0.3095], ["Ge", 0.375, 0.375, 0.3095], ["Ge", 0.125, 0.625, 0.3095], ["Ge", 0.375, 0.875, 0.3095], ["Ge", 0.625, 0.125, 0.3095], ["Ge", 0.875, 0.375, 0.3095], ["Ge", 0.625, 0.625, 0.3095], ["Ge", 0.875, 0.875, 0.3095], ["Ge", 0.0, 0.0, 0.2653], ["Ge", 0.25, 0.25, 0.2653], ["Ge", 0.0, 0.5, 0.2653], ["Ge", 0.25, 0.75, 0.2653], ["Ge", 0.5, 0.0, 0.2653], ["Ge", 0.75, 0.25, 0.2653], ["Ge", 0.5, 0.5, 0.2653], ["Ge", 0.75, 0.75, 0.2653], ["Ge", 0.125, 0.375, 0.221], ["Ge", 0.375, 0.125, 0.221], ["Ge", 0.125, 0.875, 0.221], ["Ge", 0.375, 0.625, 0.221], ["Ge", 0.625, 0.375, 0.221], ["Ge", 0.875, 0.125, 0.221], ["Ge", 0.625, 0.875, 0.221], ["Ge", 0.875, 0.625, 0.221], ["Ge", 0.0, 0.25, 0.1768], ["Ge", 0.25, 0.0, 0.1768], ["Ge", 0.0, 0.75, 0.1768], ["Ge", 0.25, 0.5, 0.1768], ["Ge", 0.5, 0.25, 0.1768], ["Ge", 0.75, 0.0, 0.1768], ["Ge", 0.5, 0.75, 0.1768], ["Ge", 0.75, 0.5, 0.1768], ["Ge", 0.125, 0.125, 0.1326], ["Ge", 0.375, 0.375, 0.1326], ["Ge", 0.125, 0.625, 0.1326], ["Ge", 0.375, 0.875, 0.1326], ["Ge", 0.625, 0.125, 0.1326], ["Ge", 0.875, 0.375, 0.1326], ["Ge", 0.625, 0.625, 0.1326], ["Ge", 0.875, 0.875, 0.1326], ["Ge", 0.9987, 0.0032, 0.0841], ["Ge", 0.247, 0.2501, 0.0874], ["Ge", 0.9971, 0.4981, 0.0889], ["Ge", 0.2444, 0.7627, 0.0906], ["Ge", 0.5039, 0.9968, 0.0876], ["Ge", 0.7506, 0.2491, 0.0854], ["Ge", 0.503, 0.4987, 0.0883], ["Ge", 0.7528, 0.7474, 0.0864], ["Ge", 0.1179, 0.3742, 0.0438], ["Ge", 0.3805, 0.1287, 0.045], ["Ge", 0.1378, 0.8881, 0.0395], ["Ge", 0.3713, 0.6341, 0.0526], ["Ge", 0.632, 0.3837, 0.0402], ["Ge", 0.8696, 0.1237, 0.036], ["Ge", 0.6259, 0.8695, 0.0406], ["Ge", 0.8764, 0.6181, 0.0422], ["Ge", 0.9785, 0.2751, 0.9949], ["Ge", 0.2977, 0.994, 0.9936], ["Ge", 0.0381, 0.7226, 0.0071], ["Ge", 0.2397, 0.5223, 0.0108], ["Ge", 0.5197, 0.2338, 0.0006], ["Ge", 0.7173, 0.0116, 0.9915], ["Ge", 0.4717, 0.7584, 0.0028], ["Ge", 0.7679, 0.4895, 0.9873], ["O", 0.0355, 0.058, 0.4795], ["O", 0.5969, 0.0502, 0.7323], ["Hf", 0.1198, 0.4655, 0.785], ["Ga", 0.1091, 0.2457, 0.9023], ["O", 0.3365, 0.0239, 0.8586], ["O", 0.703, 0.5506, 0.7923], ["O", 0.0593, 0.2098, 0.9539], ["O", 0.5592, 0.7815, 0.8033], ["Ga", 0.0445, 0.6162, 0.5538], ["O", 0.7656, 0.4279, 0.7267], ["O", 0.9331, 0.7197, 0.7337], ["O", 0.4386, 0.2605, 0.5981], ["O", 0.5877, 0.3479, 0.5333], ["O", 0.8269, 0.965, 0.7631], ["Ga", 0.6062, 0.1314, 0.6838], ["O", 0.7423, 0.0847, 0.656], ["Ga", 0.4761, 0.6891, 0.9036], ["Ga", 0.3642, 0.4074, 0.6043], ["O", 0.4923, 0.9881, 0.7943], ["Ga", 0.8827, 0.3202, 0.8463], ["O", 0.9693, 0.7891, 0.9637], ["O", 0.9592, 0.9672, 0.6932], ["Ga", 0.8901, 0.1099, 0.6783], ["Ga", 0.3951, 0.1353, 0.6341], ["Ga", 0.1805, 0.989, 0.5943], ["O", 0.8303, 0.7941, 0.6526], ["O", 0.2113, 0.5953, 0.7516], ["O", 0.1626, 0.8245, 0.7197], ["Ga", 0.1997, 0.7522, 0.6287], ["O", 0.0741, 0.8623, 0.6122], ["O", 0.0106, 0.5459, 0.5049], ["O", 0.7953, 0.4695, 0.5525], ["O", 0.2907, 0.4008, 0.7919], ["O", 0.0631, 0.6723, 0.8911], ["Ga", 0.2246, 0.2289, 0.743], ["Ga", 0.686, 0.4364, 0.6761], ["O", 0.1504, 0.1292, 0.7032], ["Ga", 0.57, 0.7597, 0.5793], ["O", 0.6967, 0.813, 0.7216], ["O", 0.7405, 0.6853, 0.4893], ["Ga", 0.5876, 0.6312, 0.8206], ["O", 0.2651, 0.2913, 0.8915], ["Ga", 0.0155, 0.5188, 0.8693], ["O", 0.733, 0.9526, 0.9405], ["O", 0.0538, 0.0323, 0.7753], ["O", 0.8895, 0.2736, 0.5691], ["O", 0.4368, 0.934, 0.4751], ["O", 0.5103, 0.5649, 0.4845], ["O", 0.0905, 0.8832, 0.8392], ["Hf", 0.3449, 0.4274, 0.8552], ["O", 0.5341, 0.8581, 0.8884], ["Ga", 0.8854, 0.4163, 0.5968], ["O", 0.886, 0.8698, 0.4622], ["O", 0.7385, 0.3601, 0.8704], ["O", 0.8023, 0.2796, 0.4819], ["Hf", 0.3994, 0.1677, 0.9038], ["O", 0.8621, 0.5863, 0.866], ["O", 0.8075, 0.5943, 0.943], ["O", 0.3137, 0.0738, 0.9457], ["O", 0.6817, 0.8653, 0.5675], ["Hf", 0.893, 0.9257, 0.8244], ["Hf", 0.4295, 0.8783, 0.8387], ["O", 0.8569, 0.9923, 0.5907], ["O", 0.6488, 0.2707, 0.7958], ["Hf", 0.1709, 0.7255, 0.8438], ["Ga", 0.4308, 0.0465, 0.744], ["Hf", 0.6724, 0.017, 0.5958], ["O", 0.4273, 0.1639, 0.6933], ["O", 0.8751, 0.8693, 0.8813], ["Ga", 0.9435, 0.1291, 0.584], ["Ga", 0.4225, 0.8682, 0.6563], ["O", 0.6287, 0.6156, 0.5655], ["O", 0.3415, 0.4463, 0.9798], ["O", 0.1901, 0.663, 0.5775], ["Ga", 0.1604, 0.0822, 0.5115], ["O", 0.2156, 0.3706, 0.62], ["Ga", 0.0823, 0.6633, 0.7196], ["Ga", 0.8585, 0.8562, 0.7174], ["O", 0.4199, 0.6548, 0.7312], ["O", 0.3949, 0.519, 0.5629], ["O", 0.8309, 0.772, 0.8057], ["Hf", 0.8796, 0.6147, 0.7878], ["Ga", 0.782, 0.6313, 0.539], ["Ga", 0.4539, 0.6036, 0.6769], ["O", 0.2614, 0.1945, 0.4942], ["O", 0.2394, 0.125, 0.625], ["O", 0.9998, 0.3618, 0.8859], ["O", 0.356, 0.7091, 0.6519], ["O", 0.4696, 0.2793, 0.9485], ["O", 0.1228, 0.6347, 0.6634], ["Ga", 0.4055, 0.9369, 0.5294], ["O", 0.4266, 0.7857, 0.5555], ["Ga", 0.1168, 0.484, 0.6415], ["Ga", 0.7254, 0.5146, 0.898], ["O", 0.3823, 0.8684, 0.9792], ["Ga", 0.1026, 0.98, 0.7209], ["O", 0.339, 0.7391, 0.8705], ["O", 0.1756, 0.5128, 0.8475], ["Ga", 0.9188, 0.3861, 0.7056], ["Hf", 0.9035, 0.7282, 0.9134], ["Ga", 0.541, 0.5035, 0.5344], ["Ga", 0.7575, 0.3083, 0.534], ["Ga", 0.9676, 0.1773, 0.7721], ["O", 0.6879, 0.1676, 0.5657], ["Ga", 0.912, 0.8393, 0.6043], ["O", 0.8726, 0.3764, 0.9735], ["O", 0.6175, 0.6274, 0.8767], ["O", 0.2886, 0.8253, 0.7976], ["O", 0.2933, 0.1043, 0.7716], ["O", 0.2512, 0.9693, 0.5407], ["Ga", 0.5296, 0.2055, 0.5525], ["Hf", 0.6535, 0.9196, 0.7756], ["Ga", 0.6867, 0.7414, 0.6702], ["O", 0.5995, 0.298, 0.6762], ["Ga", 0.3805, 0.5182, 0.7635], ["O", 0.108, 0.1358, 0.8595], ["Ga", 0.4414, 0.3351, 0.6972], ["O", 0.5078, 0.431, 0.7393], ["Hf", 0.1875, 0.031, 0.8241], ["O", 0.447, 0.5477, 0.8158], ["O", 0.8304, 0.4178, 0.6507], ["O", 0.3777, 0.3757, 0.4617], ["Ga", 0.6531, 0.4066, 0.7686], ["O", 0.284, 0.3432, 0.7103], ["O", 0.5215, 0.0317, 0.6395], ["O", 0.0562, 0.3658, 0.6744], ["O", 0.4153, 0.5236, 0.9005], ["O", 0.1395, 0.619, 0.9836], ["O", 0.9947, 0.5096, 0.7374], ["O", 0.9488, 0.4432, 0.8127], ["O", 0.4291, 0.4564, 0.6549], ["O", 0.3967, 0.9043, 0.7132], ["O", 0.0935, 0.2864, 0.7718], ["O", 0.2894, 0.8976, 0.6252], ["O", 0.7179, 0.9717, 0.8347], ["O", 0.6114, 0.1247, 0.465], ["Ga", 0.3225, 0.6625, 0.5422], ["O", 0.0182, 0.5045, 0.5962], ["O", 0.1152, 0.6416, 0.4333], ["O", 0.8987, 0.2202, 0.7213], ["Ga", 0.4746, 0.4563, 0.9492], ["O", 0.6222, 0.5889, 0.6717], ["O", 0.8877, 0.1772, 0.8207], ["Ga", 0.6566, 0.9725, 0.891], ["O", 0.2583, 0.7173, 0.4956], ["O", 0.576, 0.1184, 0.8833], ["Ga", 0.1376, 0.2291, 0.6539], ["O", 0.5012, 0.6658, 0.9591], ["O", 0.4972, 0.0467, 0.5578], ["O", 0.6401, 0.4566, 0.9463], ["O", 0.4649, 0.3002, 0.8592], ["Ga", 0.3131, 0.7814, 0.7418], ["O", 0.0501, 0.6467, 0.805], ["O", 0.9087, 0.7101, 0.5662], ["O", 0.0847, 0.0933, 0.5632], ["O", 0.9908, 0.1629, 0.6379], ["O", 0.5652, 0.8011, 0.6375], ["Ga", 0.6185, 0.2525, 0.8507], ["O", 0.6068, 0.1176, 0.9805]]}, "definitions": "The barrier for holes is the channel's valence edge less the insulator's, and that for electrons is the insulator's conduction edge less the channel's. By our own rule, the glass's valence edge passes over one filled level for every 20 anions, which in oxides usually puts it 0.2 to 0.7 eV under the highest, and with nitrogen can put it further. Its conduction edge passes over up to as many empty levels that are spread over fewer than ten atoms.", "run_times": ["r²SCAN and HSE06 on the channel's crystal in our DFT code (8 atoms): 44 s on 16 vCPUs (Intel Xeon).", "melt, quench and vibrations of the glass with PET-MAD, 6 runs (117 atoms): 2,492 to 3,789 s each on 4 vCPUs (AMD EPYC).", "r²SCAN relaxation of the glass in our DFT code, 6 runs (117 atoms): 137 to 521 s each on 16 vCPUs (AMD EPYC, Intel Xeon).", "levels of the glass in our DFT code, once with HSE06 and twice with dielectric-dependent PBE0, 6 runs (117 atoms): 489 to 868 s each on 16 vCPUs (AMD EPYC).", "melt and quench of the insulator on the channel with PET-MAD, 10 runs (247 atoms): 598 to 1,613 s each on 16 vCPUs (AMD EPYC, Intel Xeon).", "r²SCAN relaxation of the stack in our DFT code, 10 runs (247 atoms): 286 to 769 s each on 16 vCPUs (Intel Xeon)."]}